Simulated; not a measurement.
{"formula": "Ba2ScMoO6", "space_group": "I4/mmm", "property": "refractive index and optical absorption", "method": {"name": "r²SCAN+U by independent particles, moved to HSE06's gap, without excitons, local fields, phonons or spin–orbit coupling", "program": "dft", "known_error": "We have no test on magnets, and in our tests on 54 other crystals with direct gaps over 1.2 eV, it missed the refractive index measured below the gap by 3% on average."}, "notes": ["In a magnet one shift for all transitions is crude, and those within an ion's own shell, which colour many such crystals, are missing.", "The onsets share the error of HSE06's gap. In our one test on a magnet of a 4d or 5d metal HSE06's gap was about 2 eV wider than the measured one, and in 44 magnetic insulators of 3d metals it missed by 0.7 eV on average.", "The remaining notes are on the crystal's structure and ground state.", "The gap in r²SCAN+U may be too narrow, but a U on Mo or W can also open a gap in a crystal that is really a metal.", "r²SCAN+U can choose the wrong magnetic order, or give one to a crystal that really has none.", "A U can give moments to a compound with one d electron that really has none, as it does the metal SrVO₃, and VO₂, whose ions really pair.", "With a U, an order of the d orbitals can distort a crystal far more than it really does."], "caution": "Some of these results are doubtful; see the notes after them.", "structure": {"cell": {"a": 5.835, "c": 8.093}, "sites": [["Ba", "4d", 0, 0.5, 0.25], ["Sc", "2a", 0, 0, 0], ["Mo", "2b", 0, 0, 0.5], ["O", "4e", 0, 0, 0.264], ["O", "8h", 0.2548, 0.2548, 0]], "relaxed_in": "r²SCAN+U (U = 2.7 eV on Mo)", "starting_structure": "a calculated one from the Open Quantum Materials Database"}, "values": {"refractive_index_at_long_wavelengths": 2.26, "electronic_permittivity": 5.11, "refractive_index_at_589_nm": 2.38, "refractive_index_at_589_nm_by_polarisation": {"across c": 2.36, "along c": 2.41}, "birefringence_at_long_wavelengths": 0.06, "birefringence_at_589_nm": 0.054, "abbe_number": null, "onset_of_direct_absorption_at_1_per_μm_eV": 2.74, "onset_above_band_gap_eV": 1.61, "onset_of_direct_absorption_at_10_per_μm_eV": 3.09, "direct_absorption_at_589_nm_per_μm": 0.071, "efficiency_of_an_ideal_solar_cell_0.5_μm_thick_by_direct_absorption_percent": 4.9}, "ground_state": {"method": "r²SCAN+U", "program": "dft", "energy_above_hull_meV_per_atom": 0, "magnetic_order": "antiferromagnetic"}, "notes_on_the_results": {"notes": ["Every transition is moved up by 0.39 eV, which makes the least direct gap 1.15 eV, as in HSE06. That is also its band gap, to within 0.02 eV.", "The transition across r²SCAN+U's least direct gap is forbidden or nearly so: its Kane energy 2|p|²/m is under 0.01 eV. The first transition at that point whose mean Kane energy is 1 eV or more lies 3.01 eV higher.", "Direct absorption that is under 1 per μm, but can still matter in a thick piece, begins at the least direct gap of 1.15 eV.", "Some polarisation reaches 1 per μm at 2.72 eV, and at 3.05 eV all of them do, a spread of 0.34 eV. By axis, it is first reached at 2.73 eV across c and 3.05 eV along c.", "Up to 8 eV, the mean ε₂, smoothed by 0.1 eV, has peaks of 1.8 at 3.1 eV, 4.7 at 4.9 eV and 4.9 at 6.6 eV.", "Light of 589 nm lies above the direct gap, so the index there is the real part of a complex one, which we haven't tested and which can change fast with the wavelength. The mean index rises by 0.1268 from 656 to 486 nm, for an Abbe number of 10.9, which doesn't count, since the crystal absorbs at or near those wavelengths.", "Sunlight (AM1.5G) offers 43.2 mA/cm² above the band gap of 1.13 eV, of which a film 500 nm thick on a mirror, with no reflection at its front, absorbs 6.7. With only the radiative loss of a perfect absorber with that gap, a film's efficiency would be 4.9%.", "The order of its spins splits polarisations that the given structure makes alike, so the spread of the onsets is unsure, and the birefringence may owe something to that order.", "HSE06 can hold up moments and open a false gap in a compound of a 4d or 5d metal that is really a metal, as many ruthenates and molybdates are.", "The remaining notes are on the crystal's structure and ground state.", "The crystal's relaxation began in space group Fm-3m with 10 atoms in the primitive cell, and didn't keep that symmetry.", "Against the structure on which the magnetic orders were first compared, the lowest one's relaxation strains the crystal by up to 1.4% and shifts atoms by up to 0.05 Å."]}, "run_times": {"this_property": ["HSE06 single point with band energies, 2 runs (40 atoms, 16 k-points, bands at 8 k-points, spin-polarised): 1.9 to 2.6 min each on 32 vCPUs (AMD EPYC).", "PBEsol+U single point, 2 runs (40 atoms, 6 k-points, spin-polarised): 23 to 24 s each on 4 vCPUs (AMD EPYC).", "PBEsol+U search for the lowest filling of the orbitals (40 atoms, 6 k-points, spin-polarised, light settings): 6.3 min on 4 vCPUs (AMD EPYC).", "r²SCAN+U single point with independent-particle optics (40 atoms, 128 k-points, 360 bands, k·p interpolation between the k-points, spin-polarised): 10 min on 16 vCPUs (AMD EPYC).", "r²SCAN+U single point with independent-particle optics (40 atoms, 128 k-points, 1 k-point for the optics, 131 empty bands, spin-polarised): 8.6 min on 16 vCPUs (AMD EPYC).", "Together these used 7.9 vCPU-hours."]}}